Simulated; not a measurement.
{"formula": "KNaCa2Cl6", "space_group": "R3", "property": "orbital make-up of the electronic states", "method": {"name": "r²SCAN+rVV10, with Löwdin's projections of the states", "program": "our DFT code", "known_error": "In our tests on 61 crystals, our DFT code and VASP agreed within 0.05 eV on a centre and 1 point on a share nine times in ten, but another choice of orbitals often changes a share by 10 to 60% of itself, and typically moves a centre by 0.1 eV, or by 0.3 for an early metal's d and 0.7 for a metal's p."}, "notes": ["Our DFT code projects the states on free atoms' orbitals, made orthogonal by Löwdin's method, and our own script averages over energy, so counts and shares are approximate.", "A shell's centre is the mean energy of the middle 80% of its filled states, over all its element's atoms, and its marks are the means around their 10% and 90% points. Its count includes its share of the bonds, so a formally empty shell has one too.", "Energies are from the valence-band top, and states are counted down to −17 eV. A shell may have gaps between its marks, so its centre is a mean and needn't be a level. Weight in a distant band can pull a mark far out, and the centre too.", "The shares of the highest filled and the lowest empty state are means over any states that are degenerate with them. Those within 0.3 eV can differ, since a flatter band nearby can outweigh that state.", "The empty d shell of Ca is projected on for the shares, and not for the counts.", "The d shell of Ca is wide enough to take in part of the neighbours' states, so its weight in the filled states can be too high.", "The remaining notes are on the crystal's structure and ground state.", "The gap of a halide in r²SCAN+rVV10 is typically 25 to 35% too narrow, by our tests."], "caution": "Some of these results are doubtful; see the notes after them.", "structure": {"cell": {"a": 7.173, "c": 18.578}, "sites": [["K", "3a", 0, 0, 0], ["Na", "3a", 0, 0, 0.4828], ["Ca", "3a", 0, 0, 0.2788], ["Ca", "3a", 0, 0, 0.7851], ["Cl", "9b", 0.0124, 0.3709, 0.5395], ["Cl", "9b", 0.0177, 0.6044, 0.0418]], "relaxed_in": "r²SCAN+rVV10", "starting_structure": "a calculated one from the Alexandria database"}, "values": {"filled_shells": {"K 3p": {"electrons_per_atom": 6.0, "centre_eV": -10.8, "lower_mark_eV": -10.8, "upper_mark_eV": -10.8}, "Cl 3p": {"electrons_per_atom": 5.8, "centre_eV": -0.85, "lower_mark_eV": -1.7, "upper_mark_eV": -0.2}}, "shares_within_0.3_eV_of_the_valence_band_top_percent": {"Cl 3p": 98, "Ca 3d": 1, "the rest": 1}, "shares_within_0.3_eV_of_the_conduction_band_bottom_percent": {"Ca 3d": 5, "Cl 3p": 2, "the rest": 94}, "shares_of_the_highest_filled_state_percent": {"Cl 3p": 99, "the rest": 1}, "shares_of_the_lowest_empty_state_percent": {"Ca 3d": 2, "the rest": 98}}, "ground_state": {"method": "r²SCAN+rVV10", "program": "our DFT code", "energy_above_hull_meV_per_atom": 31, "magnetic_order": "none"}, "notes_on_the_results": {"notes": ["The highest energy at which K 3p holds most of the states is −10.76 eV, and the next band begins 8.45 eV above that.", "The rest of the states lies in shells that aren't named, such as most elements' outer s, or in no orbital, as between the atoms. At the conduction-band bottom it is so large that the named shells are a poor description. Most metals' empty p shells aren't projected on, so their neighbours' counts and shares take in part of that weight."]}, "run_times": {"this_property": ["Our DFT code, r²SCAN+rVV10 single point with density of states, 2 runs (10 atoms, 5×5×5 k-mesh, 10×10×10 k-mesh for the density of states): 21 to 43 s each on 16 vCPUs.", "Of these, the runs added for the analysis of the shells (methods run: r²SCAN+rVV10) used 11 vCPU-minutes.", "Of these, the runs added for the analysis of the band edges (methods run: r²SCAN+rVV10) used 5.6 vCPU-minutes.", "A calculation may also rest on runs that weren't added for it."]}}